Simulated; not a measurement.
{"title": "Ca dissolved in RhSi", "series": ["Ca in silicides, on a metal's site", "Ca in silicides, on a non-metal's site", "Guests in RhSi, on the Rh site", "Guests in RhSi, on the Si site"], "method": "Plane-wave PAW DFT in our DFT code, in a neutral periodic cell of the ideal crystal, of fixed size, at 0 K, with no zero-point energy or spin–orbit coupling. The learned potential PET-OMat-S 1.0 proposed starting structures, and gives none of the values. r²SCAN relaxed them with quicker settings: a 2×2×2 k-mesh, a smearing of 0.2 eV, coarser grids, larger cores for a host's late metals, and plane waves that fade out around 390 eV. r²SCAN's energies are single points at those structures, on a 6×6×5 mesh (interpolated from a coarser one) with that cutoff at 450 eV and a search for lower electronic and magnetic states, and are extrapolated from a smearing of 0.1 eV to none. PBEsol, RPBE and optB86b-vdW gave single points on the coarse mesh, with spin only where r²SCAN has moments and with those structures stretched to each one's own lattice, and take r²SCAN's correction for the mesh.", "definitions": "A solution energy is that of putting one guest atom in the crystal, and is positive where that costs energy. The guest comes from face-centred cubic Ca. A removed host atom goes to a reservoir at either of two limits. Each is where the host meets that pure element (face-centred cubic Rh; diamond-cubic Si) or, if that comes first, where the other element's vacancies cost nothing. Each method has its own limits, which are named as in r²SCAN. These are outer bounds, which ignore antisites, the host's other compounds and any that the guest would form. A relaxation volume is by how much the defect would swell the crystal at a fixed shape (which the bulk modulus also assumes), from the cell's pressure. The strain energy is roughly what that swelling would take off the solution energy, and hasn't been taken off. A route's highest saddle includes the making of any vacancy, and so is its activation energy in equilibrium, along its easiest direction. Routes and sites that aren't listed aren't compared, and may be lower.", "known_errors": "These solution energies haven't been checked against measurements. In compounds, activation energies were on average 51% off the measured ones, and 9 of 10 were too high. That misses our mark for the values. In tests, a final mesh 1.6 times as dense moved 9 solution energies by 0.03 eV on average (0.9% of their size, and 0.06 eV at most). Cells of twice the size moved 15 solution energies by 0.05 eV on average (1.4% of their size, and 0.19 eV at most). VASP in our DFT code's place moved 9 solution energies by 0.01 eV on average (0.3% of their size, and 0.03 eV at most).", "doubts": ["Some of these results are doubtful; see the notes after them."], "host": {"name": "RhSi", "structure": "MnP type", "space_group": "Pnma (62)", "r²SCAN lattice constants, Å": [5.545, 3.092, 6.376], "r²SCAN bulk modulus, GPa": 218, "supercell": "96 sites, at least 11.26 Å from their images", "formation energy, eV per atom": {"r²SCAN": -0.85, "PBEsol": -0.88, "RPBE": -0.79, "optB86b-vdW": -0.78}, "r²SCAN mean Bader charges, e": {"Rh": -0.81, "Si": 0.81}, "r²SCAN chemical potentials, in eV from the pure elements'": {"Rh-rich": {"Rh": 0.0, "Si": -1.69}, "Si-rich": {"Rh": -1.69, "Si": 0.0}}}, "sites": {"on the Rh site": {"solution energy, eV": {"against pure Rh": {"r²SCAN": 3.61, "PBEsol": 3.44, "RPBE": 3.41, "optB86b-vdW": 3.08}, "Rh-rich": {"r²SCAN": 3.61, "PBEsol": 3.44, "RPBE": 3.41, "optB86b-vdW": 3.08}, "Si-rich": {"r²SCAN": 1.92, "PBEsol": 1.67, "RPBE": 1.83, "optB86b-vdW": 1.51}}, "agreement": "r²SCAN, PBEsol, RPBE and optB86b-vdW put its value against pure Rh from 3.08 to 3.61 eV, a spread of 15% of r²SCAN's value.", "in r²SCAN": {"guest's nearest atoms' distances, Å": {"Si": [2.64, 2.67, 2.67, 2.7, 2.7, 2.82], "Rh": [2.81, 2.81, 2.9, 2.91, 3.1, 3.1]}, "guest's Bader charge, e": 1.21, "guest's Bader volume, Å³": 10.6, "guest's moment, μB": 0.0, "relaxation volume, Å³": 13.1, "those distances in the perfect crystal, Å": {"Si": [2.41, 2.41, 2.42, 2.47, 2.51, 2.51], "Rh": [2.84, 2.84, 3.01, 3.01, 3.09, 3.09]}, "guest's distance from the site, Å": 0.31, "largest move of a host atom, Å": 0.45, "strain energy of the fixed cell, eV": 0.09, "atoms around the guest (x y z from it, Å)": "Si -2.03 0.00 -1.68; Si 1.93 1.72 -0.67; Si 1.93 -1.72 -0.67; Si -1.04 -1.53 1.97; Si -1.04 1.54 1.97; Rh -0.01 -1.63 -2.29; Rh -0.01 1.63 -2.29; Si 1.01 0.00 2.63; Rh -2.76 0.00 0.89; Rh 2.78 0.00 0.87; Rh 0.06 3.08 0.34; Rh 0.06 -3.08 0.34"}}, "on the Si site": {"solution energy, eV": {"against pure Si": {"r²SCAN": 2.66, "PBEsol": 2.86, "RPBE": 2.67, "optB86b-vdW": 2.38}, "Rh-rich": {"r²SCAN": 0.96, "PBEsol": 1.09, "RPBE": 1.09, "optB86b-vdW": 0.81}, "Si-rich": {"r²SCAN": 2.66, "PBEsol": 2.86, "RPBE": 2.67, "optB86b-vdW": 2.38}}, "agreement": "r²SCAN, PBEsol, RPBE and optB86b-vdW put its value against pure Si from 2.38 to 2.86 eV, a spread of 18% of r²SCAN's value.", "in r²SCAN": {"guest's nearest atoms' distances, Å": {"Rh": [2.57, 2.62, 2.62, 2.66, 2.66, 2.74], "Si": [2.87, 2.87, 3.12, 3.12]}, "guest's Bader charge, e": 1.22, "guest's Bader volume, Å³": 10.7, "guest's moment, μB": 0.0, "relaxation volume, Å³": 12.3, "those distances in the perfect crystal, Å": {"Rh": [2.41, 2.41, 2.42, 2.47, 2.51, 2.51], "Si": [2.66, 2.66, 3.09, 3.09]}, "guest's distance from the site, Å": 0.22, "largest move of a host atom, Å": 0.31, "strain energy of the fixed cell, eV": 0.08, "atoms around the guest (x y z from it, Å)": "Rh 1.69 0.00 -1.93; Rh 1.61 1.83 0.95; Rh 1.61 -1.84 0.95; Rh -1.32 1.70 1.57; Rh -1.32 -1.70 1.57; Rh -1.27 0.00 -2.42; Si -2.31 1.53 -0.77; Si -2.31 -1.54 -0.77; Si -0.21 3.11 -0.05; Si -0.21 -3.11 -0.05; Si 2.51 0.00 2.29"}}}, "compared": {"Rh-rich": {"lowest of these sites": {"r²SCAN": "Si site", "PBEsol": "Si site", "RPBE": "Si site", "optB86b-vdW": "Si site"}, "each route's highest saddle over the guest on its lowest site, eV": {"by Si vacancies": {"r²SCAN": 2.09, "PBEsol": 2.27, "RPBE": 1.87, "optB86b-vdW": 2.22}}}, "Si-rich": {"lowest of these sites": {"r²SCAN": "Rh site", "PBEsol": "Rh site", "RPBE": "Rh site", "optB86b-vdW": "Rh site"}, "each route's highest saddle over the guest on its lowest site, eV": {"by Si vacancies": {"r²SCAN": 4.52, "PBEsol": 5.22, "RPBE": 4.3, "optB86b-vdW": 4.66}}}}, "notes_on_the_results": {"doubts": ["The route by Si vacancies has doubts, which its own record lists."]}, "run_times": ["r²SCAN relaxation of the perfect supercell, in our DFT code (96 atoms): 36 s on 16 vCPUs (AMD EPYC).", "r²SCAN single points at the full cutoff, on the fine mesh with a search for lower electronic states, and on the coarse mesh, in our DFT code, 3 runs (96 atoms): 30 to 65 s each on one H100.", "single points in PBEsol, RPBE, optB86b-vdW, in our DFT code, 3 runs (96 atoms): 8 to 13 s each on one H100.", "relaxations of a reference crystal or molecule in each functional, in our DFT code, 8 runs (1 to 8 atoms): 6 to 69 s each on 8 vCPUs (AMD EPYC, Intel Xeon 6975P-C).", "a search for single sites' forms with the learned potential PET-OMat-S 1.0, which only proposes structures, 2 runs (96 atoms): 67 to 71 s each on 4 vCPUs (AMD EPYC).", "r²SCAN relaxations of one site, in our DFT code, 2 runs (96 atoms): 47 to 71 s each on 8 vCPUs (AMD EPYC 9755)."]}